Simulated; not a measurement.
{"formula": "BaSO3", "space_group": "P2_1/m", "property": "orbital make-up of the electronic states", "method": {"name": "r²SCAN, with Löwdin's projections of the states", "program": "our DFT code", "known_error": "In our tests on 61 crystals, our DFT code and VASP agreed within 0.05 eV on a centre and 1 point on a share nine times in ten, but another choice of orbitals often changes a share by 10 to 60% of itself, and typically moves a centre by 0.1 eV, or by 0.3 for an early metal's d and 0.7 for a metal's p."}, "notes": ["Our DFT code projects the states on free atoms' orbitals, made orthogonal by Löwdin's method, and our own script averages over energy, so counts and shares are approximate.", "A shell's centre is the mean energy of the middle 80% of its filled states, over all its element's atoms, and its marks are the means around their 10% and 90% points. Its count includes its share of the bonds, so a formally empty shell has one too.", "What a shell has below the lowest energy that is counted, as in the 2s bands of N, O and F, is left out, so its count can be short.", "Energies are from the valence-band top, and states are counted down to −12 eV, or −17 for Ba 5p. A shell may have gaps between its marks, so its centre is a mean and needn't be a level. Weight in a distant band can pull a mark far out, and the centre too.", "The shares of the highest filled and the lowest empty state are means over any states that are degenerate with them. Those within 0.3 eV can differ, since a flatter band nearby can outweigh that state.", "The rest of the states lies in shells that aren't named, such as most elements' outer s, or in no orbital, as between the atoms. Most metals' empty p shells aren't projected on, so their neighbours' counts and shares take in part of that weight.", "The empty d shell of Ba is projected on for the shares, and not for the counts.", "The d shell of Ba is wide enough to take in part of the neighbours' states, so its weight in the filled states can be too high.", "These states are calculated without spin–orbit coupling, which would split Ba 5p.", "The remaining notes are on the crystal's structure and ground state.", "The gap in r²SCAN is typically 20 to 30% too narrow, by our tests."], "values": {"filled_shells": {"Ba 5p": {"electrons_per_atom": 6.0, "centre_eV": -11.08, "lower_mark_eV": -11.4, "upper_mark_eV": -9.6}, "S 3p": {"electrons_per_atom": 2.1, "centre_eV": -5.31, "lower_mark_eV": -7.2, "upper_mark_eV": -0.4}, "O 2p": {"electrons_per_atom": 5.0, "centre_eV": -3.38, "lower_mark_eV": -7.2, "upper_mark_eV": -1.1}}, "shares_within_0.3_eV_of_the_valence_band_top_percent": {"O 2p": 58, "S 3p": 20, "Ba 5d": 5, "the rest": 16}, "shares_within_0.3_eV_of_the_conduction_band_bottom_percent": {"Ba 5d": 35, "S 3p": 31, "O 2p": 12, "the rest": 21}, "shares_of_the_highest_filled_state_percent": {"O 2p": 60, "S 3p": 20, "Ba 5d": 4, "the rest": 16}, "shares_of_the_lowest_empty_state_percent": {"Ba 5d": 38, "S 3p": 31, "O 2p": 10, "the rest": 21}}, "structure": {"cell": {"a": 4.665, "b": 5.499, "c": 6.637, "beta": 105.99}, "sites": [["Ba", "2e", 0.1579, 0.25, 0.2736], ["S", "2e", 0.4224, 0.25, 0.8252], ["O", "2e", 0.764, 0.25, 0.8702], ["O", "4f", 0.32, 0.0299, 0.6814]], "relaxed_in": "r²SCAN", "starting_structure": "a calculated one from the Open Quantum Materials Database"}, "ground_state": {"method": "r²SCAN", "program": "our DFT code", "energy_above_hull_meV_per_atom": 86, "magnetic_order": "none"}, "notes_on_the_results": {"notes": ["The highest energy at which Ba 5p holds most of the states is −10.86 eV, and the next band begins 0.80 eV above that."]}, "run_times": {"this_property": ["Our DFT code, r²SCAN single point with density of states, 2 runs (10 atoms, 120 k-points, 1,170-point k-mesh for the density of states): 14 to 23 s each on 16 vCPUs.", "Of these, the runs added for the analysis of the shells (methods run: r²SCAN) used 3.7 vCPU-minutes.", "Of these, the runs added for the analysis of the band edges (methods run: r²SCAN) used 6.1 vCPU-minutes.", "A calculation may also rest on runs that weren't added for it."]}}